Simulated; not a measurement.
{"formula": "KFePO4", "space_group": "P2_1/c", "property": "relaxed structure and formation energy", "method": {"name": "r²SCAN+U (U = 2.5 eV on Fe)", "program": "dft", "known_error": "On oxides and halides with a U in our tests, it missed measured formation enthalpies by 0.03 eV per atom and volumes by 1% on average. Its competing phases and elements may have used any of our builds. Put on one zero, their energies agreed within 0.13 meV per atom in nine of ten, but about one magnetic run in fifty ended in another state."}, "notes": ["A learned potential took the relaxation's first steps, and DFT finished it. No distortion of lower symmetry was looked for, except any that an order of spins or orbitals brings, so the crystal may be unstable against one.", "The hull is built from a list of measured and predicted phases of these elements, in the same method. Most of those were relaxed by a learned potential and then loosely by DFT, which in a few left the potential's cell as it was.", "The energies of the metals with a U, and of O₂, F₂ and Cl₂, each have a shift that is fitted to measured formation enthalpies.", "A label such as K1 counts that element's sites, in the structure's order.", "The formation energy is relative to bcc K, Fe's fitted energy, black P (measured enthalpies usually start from red P or else from white P, which lies higher) and O₂'s fitted energy.", "Our list of phases has no other structure of this formula, so none was compared.", "In our tests on oxides, the gap in r²SCAN with a U missed measured ones by 0.5 eV on average, and was about as often too wide as too narrow.", "r²SCAN+U can choose the wrong magnetic order, or give one to a crystal that really has none."], "caution": "Some of these results are doubtful; see the notes after them.", "values": {"formation_energy_eV_per_atom": -2.32, "energy_above_hull_meV_per_atom": 0, "band_gap_eV": 3.07, "gap_is_direct": true, "least_direct_gap_eV": 3.07, "density_g_per_cm3": 3.06, "volume_Å3_per_atom": 14.73, "magnetic_order": "ferrimagnetic", "kind_of_order_is_decided_in_this_method": true, "net_moment_μB_per_formula_unit": 0.0, "dimensions_of_bonding": 3, "is_polar": false, "nearest_neighbours_Å": {"P–O": 1.51, "Fe–O": 1.96, "K–O": 2.66}, "neighbours": {"K1": "8 O at 2.67 to 3.19 Å [1 more O at 3.58 Å]", "K2": "7 O at 2.66 to 3.19 Å [3 more O at 3.62 to 3.72 Å]", "Fe1": "5 O (4 at 1.96 to 2.10 and 1 at 2.51 Å) [distorted FeO₅ trigonal bipyramid]", "Fe2": "4 O (2 at 1.97, 1 at 2.01 and 1 at 2.05 Å) [FeO₄, with angles of 92, 93, 99 and 143°]", "P1 and P2": "4 O at 1.51 to 1.58 Å", "O1": "1 P at 1.56 Å, 2 Fe at 1.99 and 2.51 Å and 1 K at 2.67 Å", "O2": "1 P at 1.51 Å and 3 K (1 at 2.67, 1 at 2.80 and 1 at 2.85 Å)", "O3, O4, O6 and O7": "1 P at 1.54 to 1.55 Å, 1 Fe at 1.96 to 2.05 Å (P–O–Fe 121 to 146°) and 2 K at 2.66 to 3.19 Å", "O5": "1 P at 1.58 Å, 2 Fe at 2.05 and 2.10 Å and 1 K at 2.78 Å", "O8": "1 P at 1.55 Å, 1 Fe at 2.01 Å (P–O–Fe 120°) and 2 K at 2.70 and 3.19 Å"}, "shortest_distances_of_other_pairs_Å": {"Fe–Fe": 3.4, "K–P": 3.43, "K–K": 3.8, "K–Fe": 3.82}, "lowest_mixture_of_other_formulas": [{"formula": "K2FeP2O7", "space_group": "P-42_1m", "share_of_atoms": 0.857, "formation_energy_eV_per_atom": -2.431, "structure_is_from": "OQMD"}, {"formula": "Fe3O4", "space_group": "Imma", "share_of_atoms": 0.125, "formation_energy_eV_per_atom": -1.65, "structure_is_from": "the Materials Project"}, {"formula": "Fe", "share_of_atoms": 0.018}], "energy_above_that_mixture_meV_per_atom": -30}, "structure": {"cell": {"a": 9.632, "b": 8.683, "c": 11.035, "beta": 116.62}, "sites": [["K", "4e", 0.0323, 0.0041, 0.3422], ["K", "4e", 0.437, 0.5262, 0.1735], ["Fe", "4e", 0.1498, 0.6278, 0.5594], ["Fe", "4e", 0.3486, 0.1526, 0.9563], ["P", "4e", 0.1946, 0.191, 0.1491], ["P", "4e", 0.3017, 0.7179, 0.371], ["O", "4e", 0.0391, 0.1073, 0.1171], ["O", "4e", 0.1699, 0.1566, 0.5768], ["O", "4e", 0.185, 0.7082, 0.7371], ["O", "4e", 0.2631, 0.7286, 0.9854], ["O", "4e", 0.2827, 0.0742, 0.0982], ["O", "4e", 0.2867, 0.5413, 0.3524], ["O", "4e", 0.29, 0.2014, 0.3041], ["O", "4e", 0.4689, 0.7336, 0.9029]], "relaxed_in": "r²SCAN+U (U = 2.5 eV on Fe)", "before_relaxation": {"source": "a calculated one from the Materials Project", "space_group": "P2_1/c", "cell": {"a": 9.88, "b": 8.841, "c": 11.151, "beta": 116.93}, "sites": [["K", "4e", 0.0328, 0.0034, 0.3411], ["K", "4e", 0.4374, 0.5257, 0.1693], ["Fe", "4e", 0.153, 0.6242, 0.5586], ["Fe", "4e", 0.3484, 0.152, 0.9555], ["P", "4e", 0.1941, 0.193, 0.1473], ["P", "4e", 0.3026, 0.717, 0.3709], ["O", "4e", 0.0416, 0.1086, 0.1153], ["O", "4e", 0.1693, 0.156, 0.575], ["O", "4e", 0.1897, 0.7076, 0.7372], ["O", "4e", 0.2624, 0.7318, 0.9844], ["O", "4e", 0.2815, 0.0776, 0.0965], ["O", "4e", 0.288, 0.5421, 0.3514], ["O", "4e", 0.2887, 0.2032, 0.3023], ["O", "4e", 0.4684, 0.7347, 0.9066]]}}, "notes_on_the_results": {"notes": ["Through its 5 O, Fe1 shares edges with 1 Fe and 1 P, and corners with 1 Fe (Fe–O–Fe 119°) and 3 P. Through its 4 O, Fe2 shares corners with 1 Fe (Fe–O–Fe 119°) and 4 P. Through its 4 O, P1 shares an edge with 1 Fe, and corners with 3 Fe. Through its 4 O, P2 shares corners with 4 Fe. That count leaves out K.", "The relaxed crystal is itself among the listed phases, one from the Materials Project, and the Materials Project or the COD lists a sample in its space group.", "The lowest calculated mixture of competing phases rests on the fitted energy of Fe, with which that metal's compounds are usually off by 0.1 eV for each of its atoms, and seldom by over 0.3. Alloys and other metal-rich compounds of Fe are left out in r²SCAN+U, and one of them might lower the mixture.", "Its opposed Fe moments are equal, as in an antiferromagnet, and it counts as ferrimagnetic only because no symmetry relates their sites.", "Occupations of the d shells' natural orbitals, out of 1 for each spin, with U = 2.5 eV on Fe: Fe1, majority 1.00 × 3, 0.99 × 2 and minority 0.99, 0.10, 0.07, 0.06, 0.04; Fe2, majority 1.00 × 3, 0.99, 0.98 and minority 0.95, 0.13, 0.06, 0.05, 0.04.", "The electrons with a U may settle in several states, and this is the lowest that a search found in this cell.", "The band gap is direct, at Γ. Both edges of the gap belong to the spin of the negative moments."]}, "run_times": {"relaxation_and_ground_state": ["The learned potential PET-OMat, first guess at the structure, which DFT may not use (56 atoms): 18 s on 4 vCPUs (AMD EPYC).", "r²SCAN+U single point, 62 runs: from 10 s (56 atoms, 18 k-points, light settings) to 97 s (56 atoms, 60 k-points, spin-polarised) on 16 vCPUs, summing to 43 min.", "r²SCAN+U search for the lowest filling of the orbitals, 2 runs (56 atoms, 6 k-points, spin-polarised, light settings): 53 s to 3.5 min each on 16 vCPUs (AMD EPYC).", "r²SCAN+U relaxation (56 atoms, 18 k-points, spin-polarised, 6 steps): 50 s on 16 vCPUs (AMD EPYC).", "r²SCAN+U single point with band energies, 2 runs (56 atoms, 60 k-points, spin-polarised): 62 s (bands at 5 k-points) and 2.3 min (bands at 60 k-points) on 16 vCPUs (AMD EPYC).", "Together these used 14 vCPU-hours."]}}